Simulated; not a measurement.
{"formula": "Gd4Cr4O11", "space_group": "P1", "property": "band gap", "method": {"name": "HSE06, without phonons or spin–orbit coupling", "program": "dft", "known_error": "In our tests on 44 magnetic insulators of 3d metals, HSE06 missed the measured gap, mostly an edge of absorption, by 0.7 eV on average, and was usually too wide."}, "notes": ["The least direct gap is taken within one spin.", "HSE06's band edges were sought on its k-mesh, at points where the ground state's bands lie at or near their edges, and where its own levels pointed to a narrower gap. So a place that symmetry doesn't fix is usually taken from those bands, and is only rough.", "Excitations within a partly filled d shell can absorb light far below this gap.", "HSE06 with spin–orbit coupling isn't set up here for magnets.", "Coordinates of k are in the reciprocal axes of the conventional cell.", "The remaining notes are on the crystal's structure and ground state.", "r²SCAN+U can choose the wrong magnetic order, or give one to a crystal that really has none."], "caution": "The crystal's structure or ground state is in some doubt; see the notes after the results.", "structure": {"cell": {"a": 5.304, "b": 5.546, "c": 7.609, "alpha": 89.89, "beta": 89.63, "gamma": 89.57}, "sites": [["Gd", "1a", 0, 0, 0], ["Gd", "1a", 0.0212, 0.1186, 0.5011], ["Gd", "1a", 0.5069, 0.6345, 0.5122], ["Gd", "1a", 0.5417, 0.5072, 0.0141], ["Cr", "1a", 0.0236, 0.5581, 0.7557], ["Cr", "1a", 0.0242, 0.5639, 0.2576], ["Cr", "1a", 0.5076, 0.0721, 0.7572], ["Cr", "1a", 0.5159, 0.068, 0.2565], ["O", "1a", 0.1217, 0.5919, 0.0066], ["O", "1a", 0.2106, 0.8649, 0.705], ["O", "1a", 0.2208, 0.8603, 0.3077], ["O", "1a", 0.3229, 0.3645, 0.3167], ["O", "1a", 0.4148, 0.1027, 0.0085], ["O", "1a", 0.6063, 0.0389, 0.506], ["O", "1a", 0.7048, 0.7567, 0.8067], ["O", "1a", 0.7207, 0.7693, 0.2104], ["O", "1a", 0.8166, 0.2654, 0.8037], ["O", "1a", 0.8239, 0.2651, 0.2067], ["O", "1a", 0.9254, 0.5314, 0.5064]], "relaxed_in": "r²SCAN+U (U = 1 eV on Cr)", "starting_structure": "a calculated one from the Open Quantum Materials Database"}, "values": {"band_gap_eV": 2.61, "gap_type": "indirect, but nearly direct", "valence_top_at": "near k = (0.31, −0.25, 0.17)", "conduction_bottom_at": "zone-boundary point k = (0, 0.5, 0)", "least_direct_gap_eV": 2.63, "least_direct_gap_at": "zone-boundary point k = (0, 0.5, 0)", "band_gap_with_spin_orbit_eV": null, "sizes_of_the_largest_moments_within_atomic_spheres_μB": {"Gd": 6.88, "Cr": 2.68}}, "ground_state": {"method": "r²SCAN+U", "program": "dft", "energy_above_hull_meV_per_atom": 81, "band_gap_eV": 1.91, "magnetic_order": "ferrimagnetic"}, "notes_on_the_results": {"notes": ["Both edges belong to the spin of the negative moments.", "The remaining notes are on the crystal's structure and ground state.", "The lowest calculated mixture of competing phases rests on the fitted energy of Cr, with which that metal's compounds are usually off by 0.1 eV for each of its atoms, and seldom by over 0.3. Alloys and other metal-rich compounds of Cr are left out in r²SCAN+U, and one of them might lower the mixture.", "Its opposed Gd and Cr moments are equal, as in an antiferromagnet, and it counts as ferrimagnetic only because no symmetry relates their sites."]}, "run_times": {"this_property": ["HSE06 single point with band energies (19 atoms, 32 k-points, bands at 4 k-points, spin-polarised): 96 s on 16 vCPUs (Intel Xeon 6975P-C)."]}}